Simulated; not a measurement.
{"formula": "VN", "space_group": "Fm-3m", "property": "an error bar on a formation energy", "method": {"name": "BEEF-vdW's ensemble, starting from the crystal as relaxed in r²SCAN", "program": "VASP 6.6.1", "settings": {"compare": "elements"}, "run_in": "BEEF-vdW", "as_run": ["Energies in BEEF-vdW, by VASP. Each spread is one standard deviation over its ensemble of functionals, with the structures and densities held.", "The crystal was relaxed again in BEEF-vdW, from its ground state's magnetic order, and its volume fell by 0.8%."], "by_quantity": ["formation energy: BEEF-vdW, with its ensemble's spread"], "in_general": "The crystal, its elements and competing phases are relaxed in BEEF-vdW, which has an ensemble of variants (Wellendorff et al., 2012). All variants are GGAs with the same dispersion, so their spread misses shared errors. Of our 124 nonmagnetic compounds, 65% had a measured enthalpy within one spread. BEEF-vdW's formation enthalpies averaged 0.18 eV per atom too shallow for insulators, 0.12 for carbides, nitrides and borides, and about right for intermetallics. VASP gives the energies, their parts, forces and stresses, and ASE makes the ensemble's members from the parts. Our own scripts step the structures to their minima, take differences between phases, and work out the members' spread and shares."}, "notes": ["Energies in BEEF-vdW, by VASP. Each spread is one standard deviation over its ensemble of functionals, with the structures and densities held.", "It wasn't set against any competing phase.", "All the ensemble's functionals are GGAs, so its spread leaves out what a U or exact exchange would do to d or f electrons with moments. Our 124 test compounds had no moments."], "structure": {"cell": {"a": 4.148}, "sites": [["V", "4a", 0, 0, 0], ["N", "4b", 0.5, 0.5, 0.5]], "relaxed_in": "r²SCAN", "starting_structure": "a measured one from the Crystallography Open Database"}, "values": {"formation_energy_in_BEEF-vdW_in_eV_per_atom": -0.888, "spread_of_the_formation_energy_over_BEEF-vdW's_ensemble_in_eV_per_atom": 0.228}, "notes_on_the_results": {"notes": ["The crystal was relaxed again in BEEF-vdW, from its ground state's magnetic order, and its volume fell by 0.8%.", "Formation energy: −0.888 eV per atom, with a spread of 0.228, from bcc V (space group Im-3m) and N₂ molecules."], "on_the_method": {"uncertainty_of_the_calculation": {"formation energy": "0.23 eV per atom"}}}, "run_times": {"this_calculation": ["VASP, BEEF-vdW single point (4 atoms, 150 k-points, spin-polarised, light settings): 19 s on 16 vCPUs (Intel Xeon).", "The learned potential PET-OMat, finite-difference Hessian to precondition DFT's relaxation, 3 runs (4 atoms): 7 to 10 s each on 4 vCPUs (AMD EPYC), summing to 26 s.", "VASP, BEEF-vdW relaxation, 3 runs (4 atoms, spin-polarised, 4 steps): from 2.0 min (500 k-points) to 5.7 min (2,916 k-points) on 16 vCPUs, summing to 10 min.", "VASP, BEEF-vdW single point with its error ensemble, 3 runs: from 22 s (1 atom, 20×20×20 k-mesh) to 3.0 min (2 atoms, 1 k-point) on 16 vCPUs, summing to 5.8 min.", "Together these used 4.5 vCPU-hours."]}}